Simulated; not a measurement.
{"formula": "CdSe2O5", "space_group": "C2/c", "property": "orbital make-up of the electronic states", "method": {"name": "r²SCAN, with Löwdin's projections of the states", "program": "our DFT code", "known_error": "In our tests on 61 crystals, our DFT code and VASP agreed within 0.05 eV on a centre and 1 point on a share nine times in ten, but another choice of orbitals often changes a share by 10 to 60% of itself, and typically moves a centre by 0.1 eV, or by 0.3 for an early metal's d and 0.7 for a metal's p."}, "notes": ["Our DFT code projects the states on free atoms' orbitals, made orthogonal by Löwdin's method, and our own script averages over energy, so counts and shares are approximate.", "A shell's centre is the mean energy of the middle 80% of its filled states, over all its element's atoms, and its marks are the means around their 10% and 90% points. Its count includes its share of the bonds, so a formally empty shell has one too.", "What a shell has below the lowest energy that is counted, as in the 2s bands of N, O and F, is left out, so its count can be short.", "In our tests against measurement (in arXiv:1505.05245 and arXiv:2007.11150), r²SCAN put the d states of Zn and Cd 1.6 to 3.2 eV too high.", "Energies are from the valence-band top, and states are counted down to −12 eV, or −17 for Cd 4d. A shell may have gaps between its marks, so its centre is a mean and needn't be a level. Weight in a distant band can pull a mark far out, and the centre too.", "The shares of the highest filled and the lowest empty state are means over any states that are degenerate with them. Those within 0.3 eV can differ, since a flatter band nearby can outweigh that state.", "The rest of the states lies in shells that aren't named, such as most elements' outer s, or in no orbital, as between the atoms. At the lowest empty state it is so large that the named shells are a poor description. Most metals' empty p shells aren't projected on, so their neighbours' counts and shares take in part of that weight.", "These states are calculated without spin–orbit coupling, which would split Se 4p.", "The remaining notes are on the crystal's structure and ground state.", "The gap in r²SCAN is typically 20 to 30% too narrow, by our tests."], "values": {"filled_shells": {"Cd 4d": {"electrons_per_atom": 9.9, "centre_eV": -6.12, "lower_mark_eV": -6.9, "upper_mark_eV": -4.2}, "Se 4p": {"electrons_per_atom": 2.1, "centre_eV": -4.76, "lower_mark_eV": -7.3, "upper_mark_eV": -1.3}, "O 2p": {"electrons_per_atom": 4.9, "centre_eV": -2.7, "lower_mark_eV": -6.6, "upper_mark_eV": -0.7}}, "shares_within_0.3_eV_of_the_valence_band_top_percent": {"O 2p": 74, "Se 4p": 11, "Cd 4d": 3, "the rest": 12}, "shares_within_0.3_eV_of_the_conduction_band_bottom_percent": {"Se 4p": 54, "O 2p": 20, "the rest": 26}, "shares_of_the_highest_filled_state_percent": {"O 2p": 72, "Se 4p": 13, "Cd 4d": 1, "the rest": 14}, "shares_of_the_lowest_empty_state_percent": {"Se 4p": 43, "O 2p": 11, "the rest": 46}}, "structure": {"cell": {"a": 8.116, "b": 11.36, "c": 6.063, "beta": 119.63}, "sites": [["Cd", "4e", 0, 0.0869, 0.25], ["Se", "8f", 0.1449, 0.3576, 0.1197], ["O", "4e", 0, 0.4149, 0.25], ["O", "8f", 0.1596, 0.0657, 0.6826], ["O", "8f", 0.2002, 0.2212, 0.2302]], "relaxed_in": "r²SCAN", "starting_structure": "a measured one from the Crystallography Open Database"}, "ground_state": {"method": "r²SCAN", "program": "our DFT code", "energy_above_hull_meV_per_atom": 0, "magnetic_order": "none"}, "run_times": {"this_property": ["Our DFT code, r²SCAN single point with density of states (16 atoms, 5×5×5 k-mesh, 1,100-point k-mesh for the density of states): 34 s on 16 vCPUs (AMD EPYC)."]}}